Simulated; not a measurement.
{"formula": "HfIr6Zn5", "space_group": "Cmmm", "property": "electric field gradients and quadrupole couplings", "method": {"name": "r²SCAN", "program": "dft", "known_error": "These runs use's own PAW data, which differ from the ground state's."}, "notes": ["The gradients are for atoms at rest. Vzz is the tensor's principal value of largest size. A coupling is the size of eQVzz/h, for the isotope's tabulated quadrupole moment Q (Stone, IAEA, INDC(NDS)-0833, 2021). A site's number counts its element's sites in the structure's order.", "Spin–orbit coupling is left out, which can move the gradients at and beside Hf and Ir. In our tests it moved some heavy elements' by next to nothing, and Bi's in Bi₂Se₃ by over half."], "caution": "Some of these results are doubtful; see the notes after them.", "structure": {"cell": {"a": 4.311, "b": 12.875, "c": 6.112}, "sites": [["Hf", "2a", 0, 0, 0], ["Ir", "4l", 0, 0.5, 0.2616], ["Ir", "8n", 0, 0.1714, 0.255], ["Zn", "2d", 0, 0, 0.5], ["Zn", "4i", 0, 0.335, 0], ["Zn", "4j", 0, 0.3353, 0.5]], "relaxed_in": "r²SCAN", "starting_structure": "a calculated one from the Alexandria database"}, "values": {"sites": {"Hf": {"Vzz_1e21_V_per_m2": 1.33, "asymmetry": 0.13, "isotope": "177Hf", "quadrupole_coupling_size_MHz": 109, "highest_NQR_line_MHz": 23.3}, "Ir1": {"Vzz_1e21_V_per_m2": 3.39, "asymmetry": 0.66, "Vzz_axis": "along a", "isotope": "191Ir", "quadrupole_coupling_size_MHz": 66.9, "highest_NQR_line_MHz": 35.8}, "Ir2": {"Vzz_1e21_V_per_m2": 2.62, "asymmetry": 0.78, "Vzz_axis": "at 29° to its shortest bond (to Zn)", "isotope": "191Ir", "quadrupole_coupling_size_MHz": 51.8, "highest_NQR_line_MHz": 28.4}, "Zn1": {"Vzz_1e21_V_per_m2": -0.97, "asymmetry": 0.13, "isotope": "67Zn", "quadrupole_coupling_size_MHz": 2.87, "highest_NQR_line_MHz": 0.858}, "Zn2": {"Vzz_1e21_V_per_m2": 0.41, "asymmetry": 0.54, "isotope": "67Zn", "quadrupole_coupling_size_MHz": 1.22, "highest_NQR_line_MHz": 0.348}, "Zn3": {"Vzz_1e21_V_per_m2": null}}}, "ground_state": {"method": "r²SCAN", "program": "dft", "energy_above_hull_meV_per_atom": 62, "magnetic_order": "none"}, "notes_on_the_results": {"notes": ["In 10²¹ V/m², Vzz comes out as +0.09 (asymmetry 0.95) at Zn3. That isn't given as a value, since it changes much with the k-points.", "At Ir1, a coarser mesh of k-points changes the gradient by 13%.", "At Ir2, a coarser mesh of k-points changes the gradient by 12%.", "By Löwdin's projections in the DFT code, Ir1's d orbitals hold 8.33 electrons, and dxy + dx²−y² − (dxz + dyz)/2 − dz² is +0.05, with z along the axis of Vzz; Ir2's d orbitals hold 8.36 electrons, and dxy + dx²−y² − (dxz + dyz)/2 − dz² is +0.05, with z along the axis of Vzz. These counts move charge from anions to cations, so they compare only between sites with like neighbours, and to about 0.03 electron. A positive imbalance makes Vzz more positive, but uneven p orbitals, which aren't counted, often outweigh it.", "The gradient at Ir1 and Ir2 is less sure than the known error says.", "At Hf, Zn1 and Zn2, a coarser mesh of k-points may change the gradient by up to a quarter, or by 0.04 × 10²¹ V/m² where it is small.", "Where the asymmetry is near 1, Vzz's sign and axis say little."]}, "run_times": {"this_property": ["r²SCAN single point with electric field gradients (12 atoms, 1,050 k-points): 41 s on 4 vCPUs (Intel Xeon).", "r²SCAN single point with electric field gradients on a coarser k-mesh as a check (12 atoms, 540 k-points): 42 s on 4 vCPUs (Intel Xeon).", "r²SCAN single point (12 atoms, 540 k-points): 10 s on 16 vCPUs (AMD EPYC).", "Together these used 8.2 vCPU-minutes."]}}